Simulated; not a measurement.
{"formula": "BeIBr", "space_group": "Ima2", "property": "refractive index and optical absorption", "method": {"name": "r²SCAN+rVV10 by independent particles, moved to HSE06's gap, without excitons, local fields, phonons or spin–orbit coupling", "program": "dft", "known_error": "In our tests on 54 crystals with direct gaps over 1.2 eV, it missed the refractive index measured below the gap by 3% on average, while Abbe numbers were about a quarter too high, and absorption near the edge was often only half the measured."}, "notes": ["Local fields would lower the index and the absorption most for light polarised perpendicular to its chains. If p, d or f levels of I form a band edge, spin–orbit coupling mixes them, which can brighten a weak or forbidden transition, though not one that parity forbids.", "The onsets rest on HSE06's gap, which is too narrow in such halides, and leave out excitons, which lower a real edge and so take back part of that error. In our tests on five, that gap lay from 1.5 eV under the measured edge of absorption to 0.3 above it.", "The remaining notes are on the crystal's structure and ground state.", "The gap of a halide in r²SCAN+rVV10 is typically 25 to 35% too narrow, by our tests.", "With spin–orbit coupling a gap in r²SCAN+rVV10 is usually too narrow, so it needn't be nearer the real one than the gap without."], "caution": "Some of these results are doubtful; see the notes after them.", "values": {"refractive_index_at_long_wavelengths": 1.87, "electronic_permittivity": 3.52, "refractive_index_at_589_nm": 1.91, "refractive_index_at_589_nm_by_polarisation": {"along a": 1.94, "along b": 1.9, "along c": 1.89}, "birefringence_at_long_wavelengths": 0.048, "birefringence_at_589_nm": 0.051, "abbe_number": 33, "onset_of_direct_absorption_at_1_per_μm_eV": 5.83, "onset_above_band_gap_eV": 0.32, "onset_of_direct_absorption_at_10_per_μm_eV": 6.2, "direct_absorption_at_589_nm_per_μm": 0, "efficiency_of_an_ideal_solar_cell_0.5_μm_thick_by_direct_absorption_percent": 0.0}, "structure": {"cell": {"a": 5.705, "b": 11.226, "c": 5.799}, "sites": [["Be", "4a", 0, 0, 0], ["I", "4b", 0.25, 0.1246, 0.2348], ["Br", "4b", 0.25, 0.6028, 0.2932]], "relaxed_in": "r²SCAN+rVV10", "starting_structure": "a calculated one from the Open Quantum Materials Database"}, "ground_state": {"method": "r²SCAN+rVV10", "program": "dft", "energy_above_hull_meV_per_atom": 17, "magnetic_order": "none"}, "notes_on_the_results": {"notes": ["Every transition is moved up by 0.57 eV, which makes the least direct gap 5.61 eV, as in HSE06. The band gap in HSE06 is 5.51 eV, and without phonons nothing is absorbed between the two.", "The transition across r²SCAN+rVV10's least direct gap, at Γ, is weak: its Kane energy 2|p|²/m is 0.10 eV, as a mean over polarisations (0.00 along a, 0.00 along b and 0.30 along c). The first transition at that point whose mean Kane energy is 1 eV or more lies 0.40 eV higher.", "The polarisations' onsets lie close together: their spread, from where one reaches 1 per μm to where all do, is 0.05 eV.", "Up to 13 eV, the mean ε₂, smoothed by 0.1 eV, has a peak of 8.3 at 8.6 eV.", "Spin–orbit coupling, which is left out, narrows the least direct gap by 0.24 eV, and may move the onsets by as much."]}, "run_times": {"this_property": ["HSE06 single point with band energies (6 atoms, 32 k-points, bands at 4 k-points): 10 s on 16 vCPUs (AMD EPYC).", "r²SCAN+rVV10 single point with independent-particle optics (6 atoms, 96 k-points, 48-point k-mesh for the optics, 59 bands, k·p interpolation between the k-points): 27 s on 4 vCPUs (Intel Xeon).", "r²SCAN+rVV10 single point with independent-particle optics (6 atoms, 96 k-points, 1 k-point for the optics, 19 empty bands): 24 s on 4 vCPUs (AMD EPYC).", "Together these used 6.1 vCPU-minutes."]}}